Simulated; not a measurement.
{"series": "HfO2 with 2n Y on cation sites and n Mo on cation sites, in a cell of 32 formula units, stress-free", "what_changes": "the number n", "about": "These values are gathered from the members' own records, and the series may have further members that aren't given here. A pair of members is compared in the methods that have both. The methods disagree on it if two put it in opposite orders, each by more than any stated margin, and it's otherwise too close to tell if one is within that margin. Signs are counted likewise. A percentage is null where the mean size is within the margin. Agreement between methods doesn't show that they're right.", "quantities": [{"quantity": "the monoclinic (P2₁/c) phase's energy over the polar phase's, in meV per formula unit", "methods_and_checks": ["DFT, from structures that the learned potential PET-MAD proposed. Each semilocal functional has its own relaxations, and any other method is a single point on those of r²SCAN+rVV10. The nearest checks against measurements follow, for r²SCAN+rVV10. The tetragonal phase's energy over the monoclinic's at 0 K, against the heats of that change in hot HfO2 and ZrO2: 28% too high on 2 values (mark 30%); the change is 98% off. This missed our marks. Whether the dopants with which one lab found a high remanent polarisation (Y, La, Sr, Ba, Nd, Sm and Er) favour polar over monoclinic HfO2, at 6.25%, more than those with a low one (Al, Ga, In, Mg, Co and Ni): 42 of 42 pairs go the right way. This met our marks. The order within either group wasn't tested. Which way HfO2's phases move with more Y, Sr, Ba, Mg or Ce, against experiment: 5 of 6 go the right way. This met our marks. The wrong one is Mg's."], "members": [{"member": "n = 0 (Hf32O64)", "r²SCAN+rVV10": -44.2, "r²SCAN": -61.7, "PBEsol": -60.8, "LDA": -49.6, "HSE06": -69.3, "RPA@r²SCAN": -45.1}, {"member": "n = 1 (Hf29Y2MoO64)", "r²SCAN+rVV10": -35.3, "r²SCAN": -51.9, "PBEsol": -52.0, "LDA": -40.9, "HSE06": -59.6}, {"member": "n = 2 (Hf26Y4Mo2O64)", "r²SCAN+rVV10": -29.1, "r²SCAN": -42.4, "PBEsol": -46.8, "LDA": -39.3, "HSE06": -47.7}], "agreement": {"margin": 2.0, "all methods": {"on_each_member's_sign": {"agree": 3, "disagree": 0}, "on_each_pair's_order": {"agree": 2, "disagree": 0, "too_close_to_tell": 1}}, "r²SCAN against r²SCAN+rVV10": {"on_each_member's_sign": {"agree": 3, "disagree": 0}, "on_each_pair's_order": {"agree": 3, "disagree": 0}, "mean_difference": -15.8, "mean_absolute_difference_as_percent_of_the_mean_size": 43.6, "mean_absolute_difference_in_changes_between_members_as_percent_of_their_mean_size": 27.8}, "PBEsol against r²SCAN+rVV10": {"on_each_member's_sign": {"agree": 3, "disagree": 0}, "on_each_pair's_order": {"agree": 3, "disagree": 0}, "mean_difference": -17.0, "mean_absolute_difference_as_percent_of_the_mean_size": 47.0, "mean_absolute_difference_in_changes_between_members_as_percent_of_their_mean_size": 7.3}, "LDA against r²SCAN+rVV10": {"on_each_member's_sign": {"agree": 3, "disagree": 0}, "on_each_pair's_order": {"agree": 2, "disagree": 0, "too_close_to_tell": 1}, "mean_difference": -7.07, "mean_absolute_difference_as_percent_of_the_mean_size": 19.5, "mean_absolute_difference_in_changes_between_members_as_percent_of_their_mean_size": 31.8}, "HSE06 against r²SCAN+rVV10": {"on_each_member's_sign": {"agree": 3, "disagree": 0}, "on_each_pair's_order": {"agree": 3, "disagree": 0}, "mean_difference": -22.7, "mean_absolute_difference_as_percent_of_the_mean_size": 62.6, "mean_absolute_difference_in_changes_between_members_as_percent_of_their_mean_size": 43.0}}}, {"quantity": "the tetragonal (P4₂/nmc) phase's energy over the polar phase's, in meV per formula unit", "methods_and_checks": ["DFT, from structures that the learned potential PET-MAD proposed. Each semilocal functional has its own relaxations, and any other method is a single point on those of r²SCAN+rVV10. The nearest checks against measurements follow, for r²SCAN+rVV10. The tetragonal phase's energy over the monoclinic's at 0 K, against the heats of that change in hot HfO2 and ZrO2: 28% too high on 2 values (mark 30%); the change is 98% off. This missed our marks. Whether the dopants with which one lab found a high remanent polarisation (Y, La, Sr, Ba, Nd, Sm and Er) favour polar over monoclinic HfO2, at 6.25%, more than those with a low one (Al, Ga, In, Mg, Co and Ni): 42 of 42 pairs go the right way. This met our marks. The order within either group wasn't tested. Which way HfO2's phases move with more Y, Sr, Ba, Mg or Ce, against experiment: 5 of 6 go the right way. This met our marks. The wrong one is Mg's."], "members": [{"member": "n = 0 (Hf32O64)", "r²SCAN+rVV10": 81.3, "r²SCAN": 82.7, "PBEsol": 75.3, "LDA": 68.3, "HSE06": 77.2, "RPA@r²SCAN": 74.4}, {"member": "n = 1 (Hf29Y2MoO64)", "note": "Its own record lists a doubt. Of the Hf and Zr that could have eight bonds in the tetragonal cell, fewer keep them in PBEsol (34%) and LDA (48%) than in r²SCAN+rVV10 (86%). So that cell has distorted there, and part of the difference between the functionals is one of structure.", "r²SCAN+rVV10": 41.7, "r²SCAN": 41.6, "LDA": 29.4, "HSE06": 34.3}, {"member": "n = 2 (Hf26Y4Mo2O64)", "note": "Its own record lists a doubt. The cell that is listed as tetragonal is so only on average. It has distorted with the cell's own period, and only 42% of the Hf and Zr that could have eight bonds keep them. An undistorted tetragonal phase would lie higher.", "r²SCAN+rVV10": -2.8, "r²SCAN": -0.4, "PBEsol": -3.9, "LDA": -9.0, "HSE06": -10.5}]}, {"quantity": "the polar phase's gap, in eV", "methods_and_checks": ["DFT, from structures that the learned potential PET-MAD proposed. Each semilocal functional has its own relaxations, and any other method is a single point on those of r²SCAN+rVV10. The gap counts a defect's level. The nearest checks against measurements follow. The HSE06 gap, against a film of Hf0.5Zr0.5O2: 6% too high on 1 value (mark 10%). This met our marks."], "members": [{"member": "n = 0 (Hf32O64)", "r²SCAN+rVV10": 4.98, "r²SCAN": 4.98, "PBEsol": 4.38, "LDA": 4.37, "HSE06": 6.14, "G₀W₀@r²SCAN": 6.47}, {"member": "n = 1 (Hf29Y2MoO64)", "r²SCAN+rVV10": 2.11, "r²SCAN": 2.14, "PBEsol": 1.85, "LDA": 1.83, "HSE06": 3.11}, {"member": "n = 2 (Hf26Y4Mo2O64)", "r²SCAN+rVV10": 2.04, "r²SCAN": 2.08, "PBEsol": 1.77, "LDA": 1.73, "HSE06": 3.01}], "agreement": {"margin": 0.03, "all methods": {"on_each_member's_sign": {"agree": 3, "disagree": 0}, "on_each_pair's_order": {"agree": 3, "disagree": 0}}, "r²SCAN against r²SCAN+rVV10": {"on_each_member's_sign": {"agree": 3, "disagree": 0}, "on_each_pair's_order": {"agree": 3, "disagree": 0}, "mean_difference": 0.0233, "mean_absolute_difference_as_percent_of_the_mean_size": 0.8, "mean_absolute_difference_in_changes_between_members_as_percent_of_their_mean_size": 1.4}, "PBEsol against r²SCAN+rVV10": {"on_each_member's_sign": {"agree": 3, "disagree": 0}, "on_each_pair's_order": {"agree": 3, "disagree": 0}, "mean_difference": -0.377, "mean_absolute_difference_as_percent_of_the_mean_size": 12.4, "mean_absolute_difference_in_changes_between_members_as_percent_of_their_mean_size": 11.6}, "LDA against r²SCAN+rVV10": {"on_each_member's_sign": {"agree": 3, "disagree": 0}, "on_each_pair's_order": {"agree": 3, "disagree": 0}, "mean_difference": -0.4, "mean_absolute_difference_as_percent_of_the_mean_size": 13.1, "mean_absolute_difference_in_changes_between_members_as_percent_of_their_mean_size": 11.2}, "HSE06 against r²SCAN+rVV10": {"on_each_member's_sign": {"agree": 3, "disagree": 0}, "on_each_pair's_order": {"agree": 3, "disagree": 0}, "mean_difference": 1.04, "mean_absolute_difference_as_percent_of_the_mean_size": 34.3, "mean_absolute_difference_in_changes_between_members_as_percent_of_their_mean_size": 6.5}}}, {"quantity": "the barrier to uniform reversal by the tetragonal structure, in meV per formula unit", "methods_and_checks": ["DFT, from structures that the learned potential PET-MAD proposed. Each semilocal functional has its own relaxations, and any other method is a single point on those of r²SCAN+rVV10. A barrier is its top over the starting state, so it leaves out the larger climb from any lower structure on the way. Barriers have no measured values. The nearest checks against measurements follow, for r²SCAN+rVV10. The steepest slope of a uniform reversal's energy against its polarisation, on the route where it's least, against the coercive fields along c of (111) HfO2 films with Ce, Y or Zr: 7.7 times as large on 5 values (mark 50%). This missed our marks. Films switch by nuclei and moving walls."], "members": [{"member": "n = 0 (Hf32O64)", "r²SCAN+rVV10": 85.6, "r²SCAN": 84.6, "PBEsol": 79.8, "LDA": 78.9, "HSE06": 80.2, "RPA@r²SCAN": 83.9}, {"member": "n = 1 (Hf29Y2MoO64)", "note": "Its own record lists a doubt. In PBEsol the band by the tetragonal structure settled on another way than in r²SCAN+rVV10, so its top (65.4 meV per formula unit) isn't counted as this route's barrier. In LDA the band by the tetragonal structure settled on another way than in r²SCAN+rVV10, so its top (63.6 meV per formula unit) isn't counted as this route's barrier.", "r²SCAN+rVV10": 59.5, "r²SCAN": 58.6, "HSE06": 50.2}, {"member": "n = 2 (Hf26Y4Mo2O64)", "note": "Its own record lists a doubt. The free path reaches the same state as the route by the tetragonal structure over a lower top whose rows are also in step, so that band's barrier may be only an upper bound. The rest of the free path needn't be uniform, though.", "r²SCAN": 32.2, "PBEsol": 34.7, "LDA": 38.4, "HSE06": 26.7}]}, {"quantity": "the barrier to uniform reversal across the cation planes, in meV per formula unit", "methods_and_checks": ["DFT, from structures that the learned potential PET-MAD proposed. Each semilocal functional has its own relaxations, and any other method is a single point on those of r²SCAN+rVV10. A barrier is its top over the starting state, so it leaves out the larger climb from any lower structure on the way. Barriers have no measured values. The nearest checks against measurements follow, for r²SCAN+rVV10. The steepest slope of a uniform reversal's energy against its polarisation, on the route where it's least, against the coercive fields along c of (111) HfO2 films with Ce, Y or Zr: 7.7 times as large on 5 values (mark 50%). This missed our marks. Films switch by nuclei and moving walls."], "members": [{"member": "n = 0 (Hf32O64)", "r²SCAN+rVV10": 167.7, "r²SCAN": 182.0, "PBEsol": 170.5, "LDA": 166.2, "HSE06": 200.1, "RPA@r²SCAN": 180.2}, {"member": "n = 1 (Hf29Y2MoO64)", "r²SCAN+rVV10": 159.5, "r²SCAN": 172.8, "PBEsol": 160.5, "LDA": 157.2, "HSE06": 189.6}, {"member": "n = 2 (Hf26Y4Mo2O64)", "note": "Its own record lists a doubt. In LDA the band across the cation planes settled on another way than in r²SCAN+rVV10, so its top (165.3 meV per formula unit) isn't counted as this route's barrier.", "r²SCAN+rVV10": 179.9, "r²SCAN": 193.8, "PBEsol": 180.2, "HSE06": 213.3}], "agreement": {"margin": 2.0, "all methods": {"on_each_member's_sign": {"agree": 3, "disagree": 0}, "on_each_pair's_order": {"agree": 3, "disagree": 0}}, "r²SCAN against r²SCAN+rVV10": {"on_each_member's_sign": {"agree": 3, "disagree": 0}, "on_each_pair's_order": {"agree": 3, "disagree": 0}, "mean_difference": 13.8, "mean_absolute_difference_as_percent_of_the_mean_size": 8.2, "mean_absolute_difference_in_changes_between_members_as_percent_of_their_mean_size": 4.9}, "PBEsol against r²SCAN+rVV10": {"on_each_member's_sign": {"agree": 3, "disagree": 0}, "on_each_pair's_order": {"agree": 3, "disagree": 0}, "mean_difference": 1.37, "mean_absolute_difference_as_percent_of_the_mean_size": 0.8, "mean_absolute_difference_in_changes_between_members_as_percent_of_their_mean_size": 12.3}, "HSE06 against r²SCAN+rVV10": {"on_each_member's_sign": {"agree": 3, "disagree": 0}, "on_each_pair's_order": {"agree": 3, "disagree": 0}, "mean_difference": 32.0, "mean_absolute_difference_as_percent_of_the_mean_size": 18.9, "mean_absolute_difference_in_changes_between_members_as_percent_of_their_mean_size": 16.2}, "LDA against r²SCAN+rVV10": {"on_each_member's_sign": {"agree": 2, "disagree": 0}, "on_each_pair's_order": {"agree": 1, "disagree": 0}, "mean_difference": -1.9, "mean_absolute_difference_as_percent_of_the_mean_size": 1.2, "mean_absolute_difference_in_changes_between_members_as_percent_of_their_mean_size": 9.8}}}, {"quantity": "the barrier on the lowest free path found, in meV per formula unit", "methods_and_checks": ["DFT, from structures that the learned potential PET-MAD proposed. Each semilocal functional has its own relaxations, and any other method is a single point on those of r²SCAN+rVV10. A barrier is its top over the starting state, so it leaves out the larger climb from any lower structure on the way. On a free path the rows of atoms needn't reverse in step, so its barrier depends on the cell's size. The main method is r²SCAN+rVV10. The other methods have only the saddle that is highest in the main one. Barriers have no measured values. The nearest checks against measurements follow, for r²SCAN+rVV10. The steepest slope of a uniform reversal's energy against its polarisation, on the route where it's least, against the coercive fields along c of (111) HfO2 films with Ce, Y or Zr: 7.7 times as large on 5 values (mark 50%). This missed our marks. Films switch by nuclei and moving walls."], "members": [{"member": "n = 0 (Hf32O64)", "r²SCAN+rVV10": 60.9, "r²SCAN": 65.4, "PBEsol": 60.0, "LDA": 59.7}, {"member": "n = 1 (Hf29Y2MoO64)", "r²SCAN+rVV10": 49.8, "r²SCAN": 46.2, "PBEsol": 46.9, "LDA": 48.8, "HSE06": 38.9}, {"member": "n = 2 (Hf26Y4Mo2O64)", "note": "Its rows are in step at its top. Its own record lists a doubt. On the free path HSE06 has only a point at the r²SCAN+rVV10 top, and is much lower there. Its own top may lie elsewhere on that path and be higher. The free path's top lies at 0.47 eV a cell in PET-MAD and 0.93 in r²SCAN+rVV10, where an atom has moved 0.17 Å from the path. So the search is a poor guide here, and it wasn't tested that this saddle still joins the two states.", "r²SCAN+rVV10": 29.0, "r²SCAN": 24.6, "PBEsol": 27.1, "LDA": 32.0, "HSE06": 16.9}]}, {"quantity": "the polarisation that reverses by the tetragonal structure, in μC/cm²", "methods_and_checks": ["DFT, from structures that the learned potential PET-MAD proposed. Each semilocal functional has its own relaxations, and any other method is a single point on those of r²SCAN+rVV10. The nearest checks against measurements follow, for r²SCAN+rVV10. The polarisation by the tetragonal route, against spontaneous ones inferred from Y-doped HfO2 films: 12% off on 3 values (mark 20%). This met our marks. That polarisation, against √3 times the remanent one of (111) HfO2 films with Ce, Y or Zr: 2.1 times as large on 5 values (mark 20%); the changes are 46% off; 2 of 2 go the right way. This missed our marks. A remanent value counts only the part of a film that is polar and switches."], "members": [{"member": "n = 0 (Hf32O64)", "r²SCAN+rVV10": 53.9, "r²SCAN": 52.2, "PBEsol": 54.4, "LDA": 56.9}, {"member": "n = 1 (Hf29Y2MoO64)", "r²SCAN+rVV10": 53.2, "r²SCAN": 50.8, "PBEsol": 53.4, "LDA": 56.1}, {"member": "n = 2 (Hf26Y4Mo2O64)", "r²SCAN+rVV10": 48.9, "r²SCAN": 43.0, "PBEsol": 49.1, "LDA": 52.6}], "agreement": {"margin": 0.3, "all methods": {"on_each_member's_sign": {"agree": 3, "disagree": 0}, "on_each_pair's_order": {"agree": 3, "disagree": 0}}, "r²SCAN against r²SCAN+rVV10": {"on_each_member's_sign": {"agree": 3, "disagree": 0}, "on_each_pair's_order": {"agree": 3, "disagree": 0}, "mean_difference": -3.33, "mean_absolute_difference_as_percent_of_the_mean_size": 6.4, "mean_absolute_difference_in_changes_between_members_as_percent_of_their_mean_size": 84.0}, "PBEsol against r²SCAN+rVV10": {"on_each_member's_sign": {"agree": 3, "disagree": 0}, "on_each_pair's_order": {"agree": 3, "disagree": 0}, "mean_difference": 0.3, "mean_absolute_difference_as_percent_of_the_mean_size": 0.6, "mean_absolute_difference_in_changes_between_members_as_percent_of_their_mean_size": 6.0}, "LDA against r²SCAN+rVV10": {"on_each_member's_sign": {"agree": 3, "disagree": 0}, "on_each_pair's_order": {"agree": 3, "disagree": 0}, "mean_difference": 3.2, "mean_absolute_difference_as_percent_of_the_mean_size": 6.2, "mean_absolute_difference_in_changes_between_members_as_percent_of_their_mean_size": 16.0}}}, {"quantity": "the polarisation that reverses across the cation planes, in μC/cm²", "methods_and_checks": ["DFT, from structures that the learned potential PET-MAD proposed. Each semilocal functional has its own relaxations, and any other method is a single point on those of r²SCAN+rVV10. The nearest checks against measurements follow, for r²SCAN+rVV10. The polarisation by the tetragonal route, against spontaneous ones inferred from Y-doped HfO2 films: 12% off on 3 values (mark 20%). This met our marks. That polarisation, against √3 times the remanent one of (111) HfO2 films with Ce, Y or Zr: 2.1 times as large on 5 values (mark 20%); the changes are 46% off; 2 of 2 go the right way. This missed our marks. A remanent value counts only the part of a film that is polar and switches."], "members": [{"member": "n = 0 (Hf32O64)", "r²SCAN+rVV10": 68.2, "r²SCAN": 69.3, "PBEsol": 67.7, "LDA": 67.4}, {"member": "n = 1 (Hf29Y2MoO64)", "r²SCAN+rVV10": 67.9, "r²SCAN": 69.5, "PBEsol": 67.8, "LDA": 67.3}, {"member": "n = 2 (Hf26Y4Mo2O64)", "r²SCAN+rVV10": 71.4, "r²SCAN": 73.6, "PBEsol": 71.4, "LDA": 70.2}], "agreement": {"margin": 0.3, "all methods": {"on_each_member's_sign": {"agree": 3, "disagree": 0}, "on_each_pair's_order": {"agree": 2, "disagree": 0, "too_close_to_tell": 1}}, "r²SCAN against r²SCAN+rVV10": {"on_each_member's_sign": {"agree": 3, "disagree": 0}, "on_each_pair's_order": {"agree": 2, "disagree": 0, "too_close_to_tell": 1}, "mean_difference": 1.63, "mean_absolute_difference_as_percent_of_the_mean_size": 2.4, "mean_absolute_difference_in_changes_between_members_as_percent_of_their_mean_size": 31.4}, "PBEsol against r²SCAN+rVV10": {"on_each_member's_sign": {"agree": 3, "disagree": 0}, "on_each_pair's_order": {"agree": 2, "disagree": 0, "too_close_to_tell": 1}, "mean_difference": -0.2, "mean_absolute_difference_as_percent_of_the_mean_size": 0.3, "mean_absolute_difference_in_changes_between_members_as_percent_of_their_mean_size": 14.3}, "LDA against r²SCAN+rVV10": {"on_each_member's_sign": {"agree": 3, "disagree": 0}, "on_each_pair's_order": {"agree": 2, "disagree": 0, "too_close_to_tell": 1}, "mean_difference": -0.867, "mean_absolute_difference_as_percent_of_the_mean_size": 1.3, "mean_absolute_difference_in_changes_between_members_as_percent_of_their_mean_size": 17.1}}}]}